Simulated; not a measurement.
{"formula": "MnP2O8", "space_group": "C2/c", "property": "surface energy and band edges", "of": {"face": "(0 0 1)", "terminations": ["O, with O at 0.58 Å and PO at 2.07 Å beneath it as cut", "PO, with O at 0.32 Å beneath it as cut"]}, "method": {"name": "r²SCAN+U (U = 1.7 eV on Mn) on a slab", "program": "dft"}, "notes": ["The cut breaks 4.7 P–O (1.62 Å) bonds per nm², for the two new faces together.", "The slab's two sides differ, so its energy and stress are their means, and any pair of numbers is in the order of the terminations.", "With a U, the d or f electrons at a face may have several states, and no other was sought.", "The slab is bare and stoichiometric. A learned potential (PET-OMat) chose its cut and starting positions, from which r²SCAN+U relaxed it, with its middle held.", "The remaining notes are on the crystal's structure and ground state.", "In our tests on oxides, the gap in r²SCAN with a U missed measured ones by 0.5 eV on average, and was about as often too wide as too narrow.", "r²SCAN+U can choose the wrong magnetic order, or give one to a crystal that really has none."], "caution": "Some of these results are doubtful; see the notes after them.", "structure": {"cell": {"a": 8.866, "b": 4.782, "c": 13.484, "beta": 107.4}, "sites": [["Mn", "4a", 0, 0, 0], ["P", "8f", 0.126, 0.4638, 0.3907], ["O", "8f", 0.0275, 0.2004, 0.3862], ["O", "8f", 0.0865, 0.4229, 0.7725], ["O", "8f", 0.0929, 0.3147, 0.9608], ["O", "8f", 0.2, 0.1099, 0.5863]], "relaxed_in": "r²SCAN+U (U = 1.7 eV on Mn)", "starting_structure": "a calculated one from the Alexandria database", "slab": {"atoms": 88, "thickness_A": 25.7, "surface_cell": {"a": 5.04, "b": 8.43, "gamma": 93.4}}}, "values": {"mean_surface_energy_J_per_m2": null, "ionisation_energy_eV": null, "electron_affinity_eV": null}, "ground_state": {"method": "r²SCAN+U", "program": "dft", "energy_above_hull_meV_per_atom": 128, "magnetic_order": "antiferromagnetic"}, "notes_on_the_results": {"notes": ["More than 3.5 Å below the face, neighbouring atoms move 0.5 Å against each other as the slab relaxes, so it may no longer be a piece of this crystal. So its figures are unreliable, and none is given as a value."], "on_the_method": {"known_error": "None applies, since it gives no value."}}, "run_times": {"this_property": ["The learned potential PET-OMat, first guess at the structure, which DFT may not use (44 atoms): 12 s on 4 vCPUs (AMD EPYC).", "The learned potential PET-OMat, screening and relaxations of candidate slabs, 5 runs: from 10 s (at most 96 atoms) to 24 min (at most 200 atoms, 10 faces) on 16 vCPUs (AMD EPYC), summing to 46 min.", "r²SCAN+U relaxation in a fixed cell, 9 runs (spin-polarised, cell with vacuum): from 2.0 min (44 atoms, 8 k-points, 10 steps) to 14 min (88 atoms, 40 k-points, 10 steps) on 16 vCPUs, summing to 48 min.", "r²SCAN+U single point, 18 runs (spin-polarised): from 25 s (44 atoms, 24 k-points) to 11 min (88 atoms, 77 k-points, cell with vacuum) on 16 vCPUs, summing to 47 min.", "r²SCAN+U single point with band energies, 5 runs (spin-polarised): from 15 s (44 atoms, 16 k-points, bands at 1 k-point) to 14 min (88 atoms, 77 k-points, bands at 29 k-points, cell with vacuum) on 16 vCPUs (AMD EPYC), summing to 36 min.", "HSE06 single point with band energies (44 atoms, 16 k-points, bands at 1 k-point, spin-polarised): 67 s on 32 vCPUs (Intel Xeon).", "HSE06 single point, 3 runs (spin-polarised, cell with vacuum): from 4.0 min (44 atoms, 12 k-points) to 14 min (132 atoms, 4 k-points) on 16 vCPUs (AMD EPYC), summing to 32 min.", "Together these used 56 vCPU-hours.", "These runs were for 4 cuts of its faces together."]}}